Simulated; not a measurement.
{"formula": "SrAu4ZnIn", "space_group": "I-4m2", "property": "plasma frequency and Fermi velocity", "method": {"name": "r²SCAN", "program": "The DFT code and BoltzTraP2 26.3.1", "known_error": "In our tests on 28 metals, its plasma frequencies missed the measured ones by 13% in the median and were mostly too high, most of all in the magnets Fe and FeSn, at 1.7 and 2.6 times the measured."}, "notes": ["BoltzTraP2 interpolated the bands from 943 irreducible k-points. The sums over the Fermi surface are at 300 K, without spin–orbit coupling. The plasma frequency is Drude's, unscreened. All electrons are taken to have one mean free path λ, which isn't calculated. Correlations that make electrons heavier are left out."], "values": {"plasma_frequency_eV": 5.44, "rms_fermi_velocity_1e5_m_per_s": 8.5, "resistivity_times_mean_free_path_1e-16_ohm_m2": 15.4, "lowest_plasma_frequency_eV": 5.36, "highest_plasma_frequency_eV": 5.61, "resistivity_times_mean_free_path_along_best_axis_1e-16_ohm_m2": 15.1, "resistivity_times_mean_free_path_along_worst_axis_1e-16_ohm_m2": 16.0}, "structure": {"cell": {"a": 7.157, "c": 5.527}, "sites": [["Sr", "2a", 0, 0, 0], ["Au", "8g", 0.3042, 0.3042, 0], ["Zn", "2c", 0, 0.5, 0.25], ["In", "2d", 0, 0.5, 0.75]], "relaxed_in": "r²SCAN", "starting_structure": "a calculated one, made by putting other elements into a structure from the Materials Project or the Crystallography Open Database and relaxing it with the learned potential PET-OMat"}, "ground_state": {"method": "r²SCAN", "program": "dft", "energy_above_hull_meV_per_atom": 30, "magnetic_order": "none"}, "notes_on_the_results": {"notes": ["The plasma frequency is 5.36 eV in the ab plane and 5.61 along c, with a root mean square of 5.44. On their own k-mesh, these sums have 0.32 states per eV and atom at the Fermi level.", "The resistivity times λ is 15.1 × 10⁻¹⁶ Ω m² in the ab plane and 16.0 along c, with a harmonic mean of 15.4."]}, "run_times": {"this_property": ["r²SCAN single point with band energies, 2 runs (7 atoms, 7×7×7 k-mesh): 25 s (bands at 60 k-points) and 41 s (bands at 150 k-points) on 4 vCPUs (AMD EPYC).", "r²SCAN single point with band energies, 5 runs (7 atoms, 7×7×7 k-mesh): from 13 s (bands at 351 k-points) to 24 s (bands at 943 k-points) on 16 vCPUs (AMD EPYC), summing to 98 s.", "BoltzTraP2, band interpolation and Boltzmann transport, 4 runs (7 atoms, 4 bands): from 9 s (351 irreducible k-points) to 18 s (943 irreducible k-points) on 4 vCPUs (AMD EPYC), summing to 52 s.", "Together these used 34 vCPU-minutes."]}}